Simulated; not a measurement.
{"formula": "TaVCo2Ge2", "space_group": "Pm", "property": "spin–orbit splittings at the band edges", "method": {"name": "r²SCAN with spin–orbit coupling", "program": "dft", "known_error": "In our tests on 11 semiconductors with no atom heavier than tellurium, r²SCAN's split-off energies were typically 5% under the measured ones (in Carrier and Wei, arXiv:cond-mat/0403409), while its gaps are usually too narrow, and its spin splittings have had only one test against measurement (Sakano et al., arXiv:1205.3005)."}, "notes": ["The bands, and so the gap, were made self-consistent with spin–orbit coupling, with no atom moved.", "Coordinates of k are in the reciprocal axes of the conventional cell.", "The remaining notes are on the crystal's structure and ground state.", "r²SCAN puts the magnetic metals Cr, Fe and Co too low in energy beside many of their compounds, so one that has been made can seem unstable, most of all where that element is among its competing phases.", "In an intermetallic compound, boride, carbide or silicide of a transition metal, the gap in r²SCAN can be too wide as well as too narrow."], "structure": {"cell": {"a": 7.879, "b": 3.943, "c": 11.818, "beta": 109.47}, "sites": [["Ta", "1a", 0, 0, 0], ["Ta", "1a", 0.25, 0, 0.4966], ["Ta", "1a", 0.5024, 0, 0.0004], ["Ta", "1b", 0.1234, 0.5, 0.7463], ["V", "1a", 0.7497, 0, 0.4985], ["V", "1b", 0.3766, 0.5, 0.2505], ["V", "1b", 0.6266, 0.5, 0.7484], ["V", "1b", 0.876, 0.5, 0.2501], ["Co", "1a", 0.0541, 0, 0.6186], ["Co", "1a", 0.3166, 0, 0.1291], ["Co", "1a", 0.5678, 0, 0.6241], ["Co", "1a", 0.8154, 0, 0.1305], ["Co", "1b", 0.1867, 0.5, 0.3686], ["Co", "1b", 0.4425, 0.5, 0.871], ["Co", "1b", 0.6867, 0.5, 0.3743], ["Co", "1b", 0.9311, 0.5, 0.8718], ["Ge", "1a", 0.1259, 0, 0.2487], ["Ge", "1a", 0.3794, 0, 0.7466], ["Ge", "1a", 0.6275, 0, 0.2538], ["Ge", "1a", 0.8703, 0, 0.7466], ["Ge", "1b", 0.252, 0.5, 0.0014], ["Ge", "1b", 0.5051, 0.5, 0.4989], ["Ge", "1b", 0.7518, 0.5, 0.002], ["Ge", "1b", 0.9935, 0.5, 0.4936]], "relaxed_in": "r²SCAN", "starting_structure": "a calculated one from the Open Quantum Materials Database"}, "values": {"r²SCAN_gap_without_the_coupling_eV": 1.0, "r²SCAN_gap_with_the_coupling_eV": 1.0, "valence_top_at": "zone-boundary point k = (0, 0.5, 0)", "conduction_bottom_at": "zone-boundary point k = (0, 0.5, 0.5)", "valence_spin_splitting_meV": 0, "valence_spin_splitting_coefficient_α_eV_Å": "under 0.05", "conduction_spin_splitting_meV": 0, "conduction_spin_splitting_coefficient_α_eV_Å": "under 0.05"}, "ground_state": {"method": "r²SCAN", "program": "dft", "energy_above_hull_meV_per_atom": 13, "magnetic_order": "none"}, "notes_on_the_results": {"notes": ["Without the coupling, neither edge is a threefold level that lies clear of the other bands, so no split-off energy is given.", "Spins at the valence edge: the band's two branches lie within 1 meV of each other. Near the zone-boundary point k = (0, 0.5, 0) they have no splitting that is linear in k, or one with a coefficient under 0.05 eV Å. The fit gives about 0.025, which is too small to be resolved here.", "Spins at the conduction edge: the band's two branches lie within 1 meV of each other. Near the zone-boundary point k = (0, 0.5, 0.5) they have no splitting that is linear in k, or one with a coefficient under 0.05 eV Å. The fit gives about 0.014, which is too small to be resolved here."]}, "run_times": {"this_property": ["r²SCAN+SOC single point with band energies (24 atoms, 24 k-points, with a search for the band edges over many further k-points): 4.4 min on 16 vCPUs (Intel Xeon)."]}}